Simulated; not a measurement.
{"formula": "TiPdSi", "space_group": "P2_1/m", "property": "relaxed structure and formation energy", "method": {"name": "r²SCAN", "program": "dft", "known_error": "On alloys and other crystals with few anions or none in our tests, it missed measured formation enthalpies by 0.05 eV per atom and volumes by 1.5% on average. Its competing phases and elements may have used any of our builds. Put on one zero, their energies agreed within 0.13 meV per atom in nine of ten, but about one magnetic run in fifty ended in another state."}, "notes": ["A learned potential took the relaxation's first steps, and DFT finished it. No distortion of lower symmetry was looked for, except any that an order of spins or orbitals brings, so the crystal may be unstable against one.", "The hull is built from a list of measured and predicted phases of these elements, in the same method. Most of those were relaxed by a learned potential and then loosely by DFT, which in a few left the potential's cell as it was.", "In our tests the cohesive energies of 22 transition metals missed by 0.4 eV per atom on average, and a compound carries its elements' errors in proportion.", "The states at the Fermi level are averaged over about 0.1 eV.", "A label such as Ti1 counts that element's sites, in the structure's order.", "The formation energy is relative to ω-Ti (lower in r²SCAN than its usual form), fcc Pd (ferromagnetic in r²SCAN, unlike the real metal; the moments lower that metal by about 10 meV per Pd atom) and diamond Si."], "structure": {"cell": {"a": 6.407, "b": 3.768, "c": 10.985, "beta": 90.23}, "sites": [["Ti", "2e", 0.0236, 0.25, 0.2098], ["Ti", "2e", 0.5315, 0.25, 0.1182], ["Ti", "2e", 0.6528, 0.25, 0.4208], ["Pd", "2e", 0.0093, 0.25, 0.5922], ["Pd", "2e", 0.1463, 0.25, 0.9592], ["Pd", "2e", 0.6303, 0.25, 0.7056], ["Si", "2e", 0.2473, 0.25, 0.4173], ["Si", "2e", 0.2671, 0.25, 0.751], ["Si", "2e", 0.7532, 0.25, 0.9139]], "relaxed_in": "r²SCAN", "before_relaxation": {"source": "a calculated one from the Alexandria database", "space_group": "P2_1/m", "cell": {"a": 6.443, "b": 3.785, "c": 11.05, "beta": 90.26}, "sites": [["Ti", "2e", 0.0247, 0.25, 0.2102], ["Ti", "2e", 0.533, 0.25, 0.1187], ["Ti", "2e", 0.6532, 0.25, 0.4202], ["Pd", "2e", 0.0092, 0.25, 0.5923], ["Pd", "2e", 0.1474, 0.25, 0.9598], ["Pd", "2e", 0.6293, 0.25, 0.7052], ["Si", "2e", 0.2488, 0.25, 0.4176], ["Si", "2e", 0.2661, 0.25, 0.7514], ["Si", "2e", 0.7522, 0.25, 0.9135]]}}, "values": {"formation_energy_eV_per_atom": -0.859, "energy_above_hull_meV_per_atom": 10, "cohesive_energy_eV_per_atom": 5.34, "band_gap_eV": 0.0, "states_at_fermi_level_per_eV_per_atom": 0.37, "unenhanced_sommerfeld_coefficient_mJ_per_K2_per_mol_of_atoms": 0.88, "density_g_per_cm3": 6.85, "volume_Å3_per_atom": 14.73, "magnetic_order": "none", "dimensions_of_bonding": 3, "is_polar": false, "nearest_neighbours_Å": {"Pd–Si": 2.38, "Ti–Si": 2.6}, "neighbours": {"Ti1": "5 Si (3 at 2.69 and 2 at 2.73 Å), 7 Pd at 2.86 to 3.05 Å and 3 Ti (1 at 3.31, 1 at 3.33 and 1 at 3.41 Å)", "Ti2": "5 Si (2 at 2.64, 1 at 2.66 and 2 at 2.69 Å), 5 Pd (2 at 2.90, 2 at 2.92 and 1 at 3.02 Å) and 5 Ti (2 at 3.23, 1 at 3.31 and 2 at 3.41 Å)", "Ti3": "5 Si (1 at 2.60, 2 at 2.67 and 2 at 2.72 Å), 6 Pd at 2.87 to 3.13 Å and 4 Ti (2 at 3.23, 1 at 3.33 and 1 at 3.41 Å)", "Pd1": "4 Si (1 at 2.40, 1 at 2.46 and 2 at 2.50 Å), 3 Pd (1 at 2.73 and 2 at 2.77 Å) and 5 Ti (2 at 2.87, 2 at 2.89 and 1 at 2.95 Å) [distorted cuboctahedron]", "Pd2": "4 Si (1 at 2.42, 2 at 2.43 and 1 at 2.57 Å), 2 Pd at 2.81 Å and 6 Ti at 2.86 to 3.02 Å [distorted cuboctahedron]", "Pd3": "4 Si (1 at 2.38, 1 at 2.42 and 2 at 2.45 Å), 1 Pd at 2.73 Å and 7 Ti at 2.90 to 3.13 Å", "Si1": "5 Pd (2 at 2.45, 1 at 2.46 and 2 at 2.50 Å) and 4 Ti (1 at 2.60, 2 at 2.67 and 1 at 2.69 Å)", "Si2": "3 Pd (1 at 2.38, 1 at 2.40 and 1 at 2.42 Å) and 6 Ti (4 at 2.69 and 2 at 2.72 Å)", "Si3": "4 Pd (1 at 2.42, 2 at 2.43 and 1 at 2.57 Å) and 5 Ti (2 at 2.64, 1 at 2.66 and 2 at 2.73 Å)"}, "shortest_distances_of_other_pairs_Å": {"Si–Si": 3.59}, "lowest_mixture_of_other_formulas": [{"formula": "Ti2PdSi2", "space_group": "P4/mbm", "share_of_atoms": 0.741, "formation_energy_eV_per_atom": -0.806, "structure_is_from": "Alexandria"}, {"formula": "TiPd5Si", "space_group": "P4/mmm", "share_of_atoms": 0.259, "formation_energy_eV_per_atom": -0.693, "structure_is_from": "Alexandria"}], "energy_above_that_mixture_meV_per_atom": -82}, "notes_on_the_results": {"notes": ["The crystal lies 10 meV per atom above another structure of this formula, one from the Materials Project in space group Pnma. That structure has a formation energy of −0.869 eV per atom and 14.7 Å³ per atom, and is listed with 12 atoms in its primitive cell. On its own mesh of k-points, that structure's gap is zero in r²SCAN. The Materials Project or the COD lists a sample in that space group.", "No lower state came from starting with parallel or opposed spins."]}, "run_times": {"relaxation_and_ground_state": ["The learned potential PET-MAD, first guess at the structure, which DFT may not use (18 atoms): 13 s on 4 vCPUs (AMD EPYC).", "r²SCAN single point (18 atoms, 36 k-points, spin-polarised): 16 s on 4 vCPUs (AMD EPYC).", "r²SCAN single point, 12 runs: from 4 s (18 atoms, 144 k-points, light settings) to 52 s (36 atoms, 72 k-points, spin-polarised, light settings) on 16 vCPUs, summing to 3.7 min.", "r²SCAN relaxation (18 atoms, 150 k-points, 5 steps): 9 s on 16 vCPUs (AMD EPYC).", "r²SCAN single point with band energies (18 atoms, 162 k-points, bands at 232 k-points): 40 s on 16 vCPUs (Intel Xeon).", "Together these used 75 vCPU-minutes."]}}